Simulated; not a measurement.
{"formula": "AgSbO3", "space_group": "Fd-3m", "property": "relaxed structure and ground state", "method": {"name": "revTPSS", "program": "VASP 6.6.1", "in_general": "The crystal is relaxed with density functional theory in VASP, a plane-wave PAW code, using revTPSS, a meta-GGA functional, with spin. DFT starts from a learned potential's guess (PET-MAD or PET-OMat) where that lies near the starting structure, and from the starting structure too where the guess goes far. A few collinear magnetic orders are tried wherever a moment survives, and the relaxation keeps the starting symmetry unless such an order lowers it. All this is at 0 K, for perfectly ordered crystals, without zero-point energy, spin–orbit coupling, a Hubbard U or long-range dispersion forces. VASP gives the energies, forces and stresses, and our own optimiser moves the atoms and the cell, with the stress corrected for the finite cutoff.", "caveats": ["In our tests this functional took one or more elements, which it isn't run on, to energies that seem too low by over 0.1 eV per atom. A compound could do the same."]}, "values": {"volume_Å3_per_atom": 13.76, "density_g_per_cm3": 6.7, "formation_energy_eV_per_atom": -0.977, "band_gap_eV": 0.33, "least_direct_gap_eV": 0.33, "magnetic_order": "none"}, "structure": {"origin_choice": 2, "cell": {"a": 10.327}, "sites": [["Ag", "16c", 0, 0, 0], ["Sb", "16d", 0.5, 0.5, 0.5], ["O", "48f", 0.424, 0.125, 0.125]], "relaxed_in": "revTPSS", "starting_structure": "a measured one from the Crystallography Open Database", "before_relaxation": {"space_group": "Fd-3m", "origin_choice": 2, "cell": {"a": 10.244}, "sites": [["Ag", "16c", 0, 0, 0], ["Sb", "16d", 0.5, 0.5, 0.5], ["O", "48f", 0.426, 0.125, 0.125]]}}, "measured": ["Measured at 298 K: a = 10.244 Å (Laurita et al., Inorganic Chemistry, 2013; COD 4336321). The relaxed volume is 2.5% larger. In the measured cell, the relaxed fractional coordinates put every atom within 0.02 Å of its measured place."], "notes_on_the_results": {"notes": ["Relaxed AgSbO₃: space group Fd-3m, 20 atoms in the primitive cell, 13.76 Å³ per atom, 6.70 g/cm³", "Neighbours: Ag has 6 O at 2.56 Å. Sb has 6 O at 1.99 Å [SbO₆ octahedron, angles 85 to 95°]. O has 2 Sb at 1.99 Å (133° apart) and 2 Ag at 2.56 Å. The shortest Ag–Ag distance is 3.65 Å, Ag–Sb 3.65 Å and Sb–Sb 3.65 Å.", "Formation energy: −0.977 eV per atom, from fcc Ag (space group Fm-3m), rhombohedral Sb (space group R-3m) and O₂ molecules.", "Magnetism: no moments. No lower state came from starting with parallel or opposed spins.", "Band gap (revTPSS): 0.33 eV, direct, at Γ."]}, "run_times": {"this_calculation": ["VASP, revTPSS single point, 4 runs (20 atoms): from 3.0 min (3×3×3 k-mesh, light settings) to 9.9 min (3×3×3 k-mesh, spin-polarised, light settings) on 4 vCPUs, summing to 23 min.", "The learned potential PET-OMat, finite-difference Hessian to precondition DFT's relaxation, 2 runs (20 atoms): 8 to 11 s each on 4 vCPUs (AMD EPYC).", "VASP, revTPSS relaxation, 2 runs (20 atoms, 4×4×4 k-mesh, 3 steps): 5.6 to 6.3 min each on 16 vCPUs (AMD EPYC).", "VASP, revTPSS single point with band energies (20 atoms, 4×4×4 k-mesh, bands at 44 k-points): 30 min on 4 vCPUs (AMD EPYC).", "Together these used 6.7 vCPU-hours."]}}